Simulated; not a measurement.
{"formula": "IrIn2", "space_group": "Fddd", "property": "surface energy and work function", "of": {"face": "(0 1 0)", "termination": "half a plane of Ir2In2, with In at 0.95 Å beneath it as cut"}, "method": {"name": "r²SCAN on a slab", "program": "dft", "known_error": "In our r²SCAN tests, work functions were 0.2 eV too low on average and up to 0.7 (37 faces of 16 crystals), and five elements' mean surface energies within 21% of measurement; compounds' are untested."}, "notes": ["The surface stress is rough: in our test on one face of a metal, it went from 0.8 to 1.9 N/m with the mesh and the thickness.", "The cut leaves half of one plane on each side, and a face that ends in a whole plane can have very different values.", "The cut breaks 24.8 In–In (3.06 to 3.45 Å), 16.6 Ir–In (2.70 to 2.88 Å) and 4.1 Ir–Ir (2.83 Å) bonds per nm², for the two new faces together.", "The slab is bare and stoichiometric. A learned potential (PET-OMat) chose its cut and starting positions, from which r²SCAN relaxed it. A reconstruction may have been missed, and no other thickness was tried.", "The values leave out spin–orbit coupling.", "The remaining notes are on the crystal's structure and ground state.", "A real form can lie above another if it is made at high pressure or temperature. DFT can also misrank two forms, as r²SCAN puts rutile above anatase, and hcp Co above bcc."], "structure": {"origin_choice": 2, "cell": {"a": 5.356, "b": 9.92, "c": 18.046}, "sites": [["Ir", "16g", 0.125, 0.125, 0.256], ["In", "16f", 0.125, 0.2793, 0.125], ["In", "16g", 0.125, 0.125, 0.5388]], "relaxed_in": "r²SCAN", "starting_structure": "a calculated one from the Materials Project", "slab": {"atoms": 36, "thickness_A": 14.9, "surface_cell": {"a": 5.36, "b": 9.41, "gamma": 73.5}}}, "values": {"surface_energy_J_per_m2": 1.03, "work_function_eV": 4.3, "tensile_surface_stress_averaged_over_directions_N_per_m": 1.7, "outer_atoms_move_out_from_slab_middle_A": {"Ir": -0.37, "In": 0.11}}, "ground_state": {"method": "r²SCAN", "program": "dft", "energy_above_hull_meV_per_atom": 29, "magnetic_order": "none"}, "notes_on_the_results": {"notes": ["Another cut of this face gives 1.02 J/m².", "The remaining notes are on the crystal's structure and ground state.", "The crystal lies 29 meV per atom above another structure of this formula, one from Alexandria in space group Fm-3m."]}, "run_times": {"this_property": ["The learned potential PET-OMat, first guess at the structure, which DFT may not use (12 atoms): 8 s on 4 vCPUs (AMD EPYC).", "The learned potential PET-OMat, screening and relaxations of candidate slabs, 3 runs (at most 112 atoms): from 36 s (1 face) to 3.2 min (14 faces) on 16 vCPUs (Intel Xeon), summing to 4.5 min.", "r²SCAN relaxation in a fixed cell, 5 runs (cell with vacuum): from 2.8 min (24 atoms, 49 k-points, 5 steps) to 10 min (48 atoms, 28 k-points, 4 steps) on 16 vCPUs (AMD EPYC), summing to 33 min.", "r²SCAN single point, 9 runs: from 42 s (12 atoms, 924 k-points) to 4.6 min (36 atoms, 66 k-points, cell with vacuum) on 16 vCPUs (AMD EPYC), summing to 17 min.", "Together these used 14 vCPU-hours.", "These runs were for 5 cuts of its faces together."]}}